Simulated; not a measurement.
{"fragment": "AlH3(N(CH3)3)", "formula": "AlC3H12N", "covered_by": "Cl*, 8 in the cell, or 6.9 a nm²", "face": "Al₃Sc(111)", "about": "Part of a network of reactions for the thermal atomic layer deposition of Al3Sc on itself. The slab was cut from the crystal at rev-vdW-DF2's lattice (a = 4.094 Å), and is 7.3 Å thick, with its lowest 50% of atoms held and Al and Sc outermost. In rev-vdW-DF2 it had the lowest surface energy of 9 endings of 5 low-index faces that aren't polar, each in its smallest cell, at chemical potentials midway between those of the film's equilibria with its two neighbouring solids. In rev-vdW-DF2's tests of this slab with Cl, CO and an adatom, a finer k-mesh than the energies' moved an energy of adsorption by up to 0.03 eV (2.3%), a wider cell (where the site was the same) by 0.04 eV (2.8%), and more held layers by 0.11 eV (7.6%), where the percentages are of those energies' mean size.", "method": "Plane-wave PAW DFT in our DFT code. rev-vdW-DF2 made the structures and vibrations, from starts that learned potentials proposed, and r²SCAN+rVV10, optB88-vdW and RPBE are single points on those structures. optB88-vdW is close kin to rev-vdW-DF2, so their agreement shows little. RPBE has no dispersion, so it binds large fragments too weakly, to the slab and to each other. A star marks what is adsorbed. Energies are electronic, with no zero-point energy unless they say so. PET-MAD ran with D3 dispersion. The slab is Al48Sc16, with its lowest 32 atoms held, in a cell of 1.16 nm² by 27.5 Å, with a dipole correction. Its k-mesh is 2×2 shifted for structures and 3×3 shifted for energies, which are extrapolated from a Gaussian smearing of 0.2 eV. Each energy had a search for lower electronic states. rev-vdW-DF2's also tested for a magnet, and the other methods have spin only where it found one. In a bond or a structure the slab's atoms are marked (s) and the layer's (l), and z is from the slab's highest atom under the layer alone. Atoms count as bonded within 1.22 times the sum of their covalent radii plus 0.1 Å, and hollows of different stacking aren't told apart. Wavenumbers are with the slab held still, so by the reduced mass the stretch of a bond to one of its atoms is too low, by up to about half where that atom is much the lighter. The layer is held still too, so the stretch of a heavy atom's bond to one of its light atoms can be several times too low. The layer's copies are spectators, and whatever the equation names is added to them. Every structure has that same count, which stay whole on the slab but are arranged anew, and its energy is taken against the layer alone, as its own search arranged it, which needn't be the lowest way. What is added can squeeze the spectators into the rest of a small cell, which can cost more than on a wide face at this coverage. Only a metal atom that is added, bare or in a complex, may bond to spectators, and not if one of its ligands is their like. Any other bond to one counts as another species, and so as another step. Whether such a layer would form, or last at a process's temperature, isn't tested here.", "the_layer_alone_in_rev-vdW-DF2": {"copies_by_their_bonds": {"Cl to 1 Al and 1 Sc": 4, "Cl to 2 Al and 1 Sc": 4}}, "known_errors": ["Against 9 binding energies of H, O and small molecules on Ru, Rh and Ir, derived from measurements, the mean absolute error was 0.33 eV (29% of the mean size) in rev-vdW-DF2, 0.49 (43%) in r²SCAN+rVV10, 0.33 (29%) in optB88-vdW and 0.29 (25%) in RPBE. In rev-vdW-DF2, all of them were too strong. RPBE's error is mostly that of NH₃ and two alkanes, which it binds too weakly or not at all. In rev-vdW-DF2, 7 differences between them of over 0.2 eV (0.61 on average) were 25% off, and 100% had the right sign. So rev-vdW-DF2 missed our pass mark (0.2 eV and 25%, with differences under 50% off and 85% right in sign). Trends between faces are barely tested. No measured case had a halogen, a precursor or a large ligand, or was on Mo or a compound.", "In all 26 whole reactions that were checked against tabulated enthalpies (of metal halides, carbonyls and RuO₄), all four methods put the way from the gaseous precursor to the film too far uphill, by a mean 1.6 to 1.9 eV a molecule (47% to 57% of the mean size). Their spread doesn't show this error, and how it's shared among the steps is unknown.", "That check is of clean faces. Among spectators only two values were checked, water's binding among O on Ru and CO's barrier to burning among O on Rh (with 0.44 of a layer, against the measured 0.5), and the mean absolute error was 0.18 eV (20% of the mean size) in rev-vdW-DF2, 0.33 (37%) in r²SCAN+rVV10, 0.18 (21%) in optB88-vdW and 0.27 (30%) in RPBE. These are too few for a pass.", "A lower arrangement may exist. A fragment that is no step's reactant has seldom had such a start.", "Of 161 random states and tops on covered faces, a search twice as long from another seed found one lower by over 0.1 eV for 29 (18%), by 1.12 eV at most, and only a higher one for 25. It found one for 1 of the 2 that had none.", "In 14 random cases with no spin in the narrower cells, VASP's r²SCAN+rVV10 gave the saddles' heights over their two ends within 0.008 eV of this program's on average (1.0% of their mean size), and 0.04 eV at worst."], "search": "The learned potential PET-MAD relaxed 56 starts, and then 48 changes to the lowest. The starts brought the free molecule down onto the layer or into a hole in it, or took its poses from the clean face, so a lower form may lie behind a barrier. Some were set aside, as it broke up (8 starts); a spectator rose out of contact with the slab (4 starts). Another learned potential relaxed the lowest again. DFT relaxed 6 of the proposed structures.", "reaction": "AlH3(N(CH3)3)(g) → AlH3(N(CH3)3)*", "its_energy_eV": {"covered": {"rev-vdW-DF2": -1.23, "r²SCAN+rVV10": -1.42, "optB88-vdW": -1.3, "RPBE": 0.07, "range": "1.49 eV, 148% of their mean size (0.19 eV without RPBE)", "signs": "differ, but only by RPBE's"}, "clean": {"rev-vdW-DF2": -1.5, "r²SCAN+rVV10": -1.63, "optB88-vdW": -1.5, "RPBE": -0.69}}, "rise_from_the_clean_face_eV": {"rev-vdW-DF2": 0.27, "r²SCAN+rVV10": 0.21, "optB88-vdW": 0.2, "RPBE": 0.77, "range": "0.57 eV, 157% of their mean size (0.07 eV without RPBE)", "signs": "agree"}, "entrance": "PET-MAD pressed the molecule through the layer onto the slab and lifted it off in several ways, and DFT relaxed only the highest point of the lowest one or two, with the height of its centre held and springs that keep its bonds from stretching far, which can raise it. A point whose layer then moved by over 0.8 Å is passed over, so the easiest way in may be lower. It lay 3.1 Å from the slab, and at -0.61 eV against the free molecule in rev-vdW-DF2. So no clear barrier over the gas was seen, but the potential may hide one further in. The layer moved by up to 0.7 Å in that relaxation, so a point further in may lie higher.", "in_rev-vdW-DF2": {"bonded": "Al to 2 Al and 1 Sc; H to 1 Al; H to 1 Sc", "bonded_on_the_clean_face": "Al to 2 Al and 1 Sc; H to 1 Sc; H to 1 Al", "bonds_to_the_slab_Å": {"Al1–Al(s)": [2.74, 2.99], "Al1–Sc(s)": [3.0], "H16–Al(s)": [1.79], "H17–Sc(s)": [1.94]}, "own_bonds_Å": {"Al1–N6": 2.07, "C2–N6": 1.49, "N6–C7": 1.49, "N6–C11": 1.49, "Al1–H15": 1.6, "Al1–H16": 1.72, "Al1–H17": 1.69}, "bader_charge_e": -0.17, "bader_charges_e": {"Al1": 2.05, "C2": 0.28, "N6": -1.12, "C7": 0.28, "C11": 0.28}, "work_function_eV": {"the_layer_alone": 4.94, "with_it": 3.66}, "wavenumbers_cm-1": "53 62 87 100 124 147 227 244 259 291 294 308 409 411 430 445 499 686 726 802 976 981 1033 1075 1082 1092 1140 1216 1224 1230 1344 1390 1391 1427 1430 1436 1439 1456 1457 1465 1558 1824 2928 2931 2935 3011 3012 3027 3043 3047 3066", "to_the_nearest_spectators_Å": ["H13–Cl(l) 2.64", "H13–Cl(l) 3.01", "H12–Cl(l) 3.07"], "structure_Å": "Al1 0.00 0.00 2.31; C2 -0.43 -1.51 4.72; H3 0.66 -1.42 4.77; H4 -0.69 -2.39 4.11; H5 -0.84 -1.64 5.74; N6 -1.00 -0.29 4.10; C7 -0.70 0.89 4.95; H8 -1.16 0.76 5.94; H9 0.39 1.00 5.05; H10 -1.11 1.80 4.48; C11 -2.48 -0.43 3.97; H12 -2.89 0.49 3.52; H13 -2.71 -1.28 3.32; H14 -2.92 -0.58 4.96; H15 1.38 0.40 3.00; H16 0.14 -1.57 1.63; H17 -1.50 0.21 1.55; Sc(s) -1.32 1.27 -0.07; Al(s) 1.51 1.18 0.01; Al(s) 0.17 -1.24 -0.13; Cl(l) -2.24 -3.49 1.95; Cl(l) -5.28 -2.09 1.98; Cl(l) -5.37 1.39 1.95"}, "doubts": ["Some of these results are doubtful; see the notes after them."], "notes_on_the_results": {"doubts": ["In rev-vdW-DF2 1 of 6 starts of AlH3(N(CH3)3)* didn't stay as they were. The lowest of those bonded to a spectator, or changed or pushed off one, 0.26 eV below the given state, which may be short-lived.", "On PET-MAD 11 of 56 starts of AlH3(N(CH3)3)* broke up, so it may split where it reaches the slab, as most of those starts put it in a ready hole in the layer. Its state is only the lowest that stayed whole.", "In rev-vdW-DF2 2 of 5 starts of AlH3(N(CH3)3)* on the clean face didn't stay as they were. The lowest of those became AlH2(N(CH3)3)* + H*, 0.21 eV below the given state, which may be short-lived.", "On PET-MAD 14 of 112 starts of AlH3(N(CH3)3)* on the clean face broke up, so it may split as it lands. Its state is only the lowest that stayed whole."]}, "run_times": ["a search for a fragment's layers with the learned potential PET-MAD (80 atoms): 886 s on 16 vCPUs (AMD EPYC).", "anneals by molecular dynamics, and relaxations with a learned potential, and not DFT (72 atoms): 83 s on one shared H100.", "relaxations with a learned potential, and not DFT, 2 runs (72 to 89 atoms): 1 to 2 s each on one shared H100.", "rev-vdW-DF2 relaxation of a slab in our DFT code, 11 runs (72 to 89 atoms): 48 to 296 s each on 16 vCPUs (AMD EPYC, Intel Xeon).", "rev-vdW-DF2 single point on a slab in our DFT code, with a search for lower electronic states, 6 runs (72 to 89 atoms): 20 to 1,018 s each on 16 vCPUs (AMD EPYC, Intel Xeon).", "a search for a fragment's poses with the learned potential PET-MAD (81 atoms): 1,122 s on 16 vCPUs (AMD EPYC).", "a search for a fragment's poses among spectators with the learned potential PET-MAD (89 atoms): 835 s on 16 vCPUs (Intel Xeon).", "r²SCAN+rVV10 single point on a slab in our DFT code, with a search for lower electronic states, 3 runs (72 to 89 atoms): 118 to 142 s each on 16 vCPUs (AMD EPYC, Intel Xeon).", "optB88-vdW single point on a slab in our DFT code, with a search for lower electronic states, 3 runs (72 to 89 atoms): 49 to 125 s each on 16 vCPUs (Intel Xeon).", "RPBE single point on a slab in our DFT code, with a search for lower electronic states, 3 runs (72 to 89 atoms): 25 to 54 s each on 16 vCPUs (AMD EPYC).", "rev-vdW-DF2 force constants of an adsorbate by finite differences in our DFT code, 3 runs (89 atoms): 256 to 868 s each on 16 vCPUs (AMD EPYC, Intel Xeon).", "rev-vdW-DF2 relaxation with a molecule's height held in our DFT code, with the learned potential PET-MAD choosing the steps, 2 runs (89 atoms): 98 to 108 s each on 16 vCPUs (AMD EPYC)."]}